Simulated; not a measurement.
{"formula": "InP", "space_group": "F-43m", "property": "point defect", "of": {"defect": "Li on In's site"}, "method": {"name": "DD-RSH-CAM supercell at one k-point, with the atoms relaxed from where r²SCAN+rVV10 left them after a search in PBEsol, and corrected for its size, with r²SCAN+rVV10's changes of energy in a larger supercell of 128 atoms", "program": "VASP 6.6.1, with our DFT code for the band gap and the permittivities, and pydefect 0.10.1 for the correction", "known_error": "This sort of defect wasn't checked systematically, but donors' levels deeper than 0.1 eV were 0.4 eV from measured ones on average, and anion vacancies' 0.2 eV; those tests had no larger supercell and no relaxation in the hybrid. This method failed a later check on impurities of many sorts, though it would have passed without the cases in Ge. It missed 6 of 24 measured levels, and we allowed at most a fifth. With each missed one put at a band edge, it was off by 19% of the gap on average, and a guess of mid-gap by 28%. That leaves out 82 more, which it hadn't settled or hadn't been run for. Of the 17 in hosts other than Ge it missed 3, and was off by 14%, against that guess's 25%."}, "notes": ["Charges from 0 to −2 were calculated, in a supercell of 54 atoms whose images lie 12.5 Å apart. There, at one mean-value k-point, away from Γ, VASP relaxed ten defect structures with PBEsol, and then, with r²SCAN+rVV10, the best at each charge that the defect held. A relaxation stops, often at its first step in the second functional, once it is predicted to gain under 4 meV more in the first or 8 meV in the second, and that gain is counted. One that runs out of steps may have up to 50 meV left. The size correction (after Kumagai and Oba) uses a static permittivity of 12.5.", "Only the nearest neighbours are listed, so longer bonds may be left out."], "caution": "Some of these results are doubtful; see the notes after them.", "structure": {"cell": {"a": 5.886}, "sites": [["In", "4a", 0, 0, 0], ["P", "4c", 0.25, 0.25, 0.25]], "relaxed_in": "r²SCAN+rVV10", "starting_structure": "a measured one from the Crystallography Open Database"}, "values": {"host_band_gap_eV": 1.46, "stable_charges": [0, -1, -2], "further_charges_may_be_stable": true, "transition_levels": [{"charges": "0/-1", "above_valence_band_eV": null, "below_conduction_band_eV": null}, {"charges": "-1/-2", "above_valence_band_eV": null, "below_conduction_band_eV": null}]}, "ground_state": {"method": "r²SCAN+rVV10", "program": "our DFT code", "energy_above_hull_meV_per_atom": 0, "magnetic_order": "none"}, "notes_on_the_results": {"notes": ["VASP then relaxed the perfect cell and three of the defect's structures in DD-RSH-CAM, on the same lattice but without dispersion forces. The perfect cell's atoms hardly moved. The valence-band top is the perfect cell's highest level, moved by r²SCAN's step from its k-point to the true top, and the gap of 1.5 eV is DD-RSH-CAM's by our DFT code. DD-RSH-CAM's share of exact exchange falls from 100% at short range to 10% at long range, which is the inverse of the crystal's electronic permittivity, and is half way between at 0.4 Å.", "A carrier is widely spread in the hybrid. In so small a cell its exchange with itself and the size correction then make its level too deep, so that isn't settled. In our tests such acceptors came out 0.15 to 0.35 eV deeper than measured.", "With r²SCAN+rVV10, VASP also relaxed the states that are stable or nearly so in a larger supercell, of 128 atoms whose images lie 16.6 Å apart, and corrected them likewise. That changed their energies by +0.17 eV at 0 and 0.00 eV at −2. DD-RSH-CAM wasn't run in that cell, and its energies at those charges are given the same changes.", "As the Fermi level rises through the gap, the defect's charge goes from 0 to −1, then −2. (0/−1) isn't settled: at a charge of 0, a further hole may well be held like the one before it, but this method can't show by how much. (−1/−2) isn't settled, and came out 0.59 eV above the valence-band top and 0.87 eV below the conduction-band bottom. It isn't known whether the defect can turn positive.", "Counting from the valence-band top, the study from r²SCAN+rVV10's energies, in HSE06's gap of 1.4 eV, has (0/−1) shallow, about 0.045 eV from the valence-band top by a hydrogen-like model; (−1/−2) shallow, about 0.18 eV from the valence-band top by a hydrogen-like model.", "At a charge of −2, it has 4 P at 2.40 Å, where In had 4 P at 2.55 Å. At a charge of −1, with one unpaired electron and 41% of the atoms' spin on three P, it has 4 P at 2.40 to 2.45 Å, where In had 4 P at 2.55 Å.", "At a charge of 0 it can rearrange, but the best such structure that was found misses being stable by 0.28 eV where it comes nearest: it has 4 P at 2.32 to 2.73 Å, where In had 4 P at 2.55 Å, and lies 0.7 Å off the site, and one P atom has moved 1.3 Å towards the defect's site, and two P have formed a bond of 2.27 Å.", "The defect's own relaxation in DD-RSH-CAM gained 0.01 eV at 0, 0.04 eV at −1 and 0.00 eV at −2. At a charge of −1 a carrier has a wide orbital, which in so small a cell gains up to 0.17 eV too much by exchange with itself, so it may be bound that much less.", "The following capture's numbers are only for information, and aren't settled, since its level isn't. At a charge of −1 the defect can capture an electron from the conduction-band bottom, which frees 0.87 eV. The atoms then move, by 1.2 amu^½ Å in mass-weighted distance, and give 0.09 eV to phonons, so the emission peaks at 0.78 eV. Of that relaxation, 0.04 eV is the correction for the cell's size, mostly for the ions' polarisation beyond it. The motion and its forces are only those within the cell. They relax too little within the cell for the phonons' energy to be told from noise, but by a classical estimate the band is 0.16 eV wide at half its height at 300 K. As it came, that energy is 30 meV, for a Huang–Rhys factor of 2.9, which is only for information. The two states' parabolas cross 1.7 eV up, which is the classical barrier to capture without light. Any error in DD-RSH-CAM's gap passes into these energies.", "These further numbers aren't settled. By DD-RSH-CAM's own states, at 0, −1 and −2, (0/−1) lies 0.23 eV inside the valence band. The energy of so spread a hole depends on the cell. At its one k-point, the perfect crystal's highest filled level lies 0.09 eV below the valence-band top, and the hole gains up to 0.17 eV by exchange with itself.", "The functionals r²SCAN+rVV10, HSE06 and DD-RSH-CAM agree that this defect can turn negative (an acceptor level), and that it is stable at a charge of 0, −1 and −2. A level counts here however deep it is, and needn't dope the crystal. Further charges may be stable in each. No level has a value in two of them. These results aren't independent: each hybrid starts from r²SCAN+rVV10's structures and spins and tries no other charge, and r²SCAN+rVV10 takes HSE06's band edges.", "Across a series of dopants on In's site in this crystal, r²SCAN+rVV10, HSE06 and DD-RSH-CAM mostly agree on the trend of the levels that all three give as values. Among 12 dopants, 31 pairs of those levels have the same charges and lie at least 5% of the gap apart in some functional, and all three put 28 of these pairs in the same order. That leaves out any level that one of them doesn't settle, on which they may agree less. On whether a dopant can turn positive, negative, both or neither anywhere in the gap, they agree for 19 of the 21 whose stable charges all three give.", "The remaining notes are on the crystal's structure and ground state.", "At its size, the gap in r²SCAN+rVV10 is typically 20 to 40% too narrow, by our tests, and can be under half the real one."]}, "run_times": {"this_property": ["Our DFT code, r²SCAN DFPT permittivity and Born charges with their ground state (2 atoms, 432 k-points, 2,000-point k-mesh for the density and further k-points of its own for the field's response): 9 s on 4 vCPUs (Intel Xeon).", "Our DFT code, RPA@r²SCAN dielectric matrix at one q-point with its ground state (2 atoms, 2×2×2 k-mesh, 458 empty bands, 150 eV screening cutoff): 2 s on 4 vCPUs (AMD EPYC).", "Our DFT code, DD-RSH-CAM single point (2 atoms, 7×7×7 k-mesh): 8 s on 16 vCPUs (AMD EPYC).", "Our DFT code, DD-RSH-CAM's screened stand-in single point with band energies (2 atoms, 7×7×7 k-mesh, bands at 2 k-points): 17 s on 16 vCPUs (AMD EPYC).", "Our DFT code, r²SCAN single point, 2 runs (2 atoms): 2 s (6×6×6 k-mesh) and 3 s (9×9×9 k-mesh) on 4 vCPUs (Intel Xeon).", "Our DFT code, r²SCAN single point with band energies, 3 runs (2 atoms): from 4 s (7×7×7 k-mesh, bands at 4 k-points) to 7 s (6×6×6 k-mesh, bands at 45 k-points) on 4 vCPUs, summing to 17 s.", "Our DFT code, HSE06 single point with band energies (2 atoms, 7×7×7 k-mesh, bands at 2 k-points): 11 s on 16 vCPUs (AMD EPYC).", "Our DFT code, r²SCAN DFPT Γ-point phonons, permittivity and Born charges with their ground state (2 atoms, 432 k-points, 2,000-point k-mesh for the density and further k-points of its own for the field's response): 14 s on 4 vCPUs (AMD EPYC).", "pydefect, finite-size charge corrections, 13 runs: 2 to 3 s each on 4 vCPUs, summing to 29 s.", "Its runs, timed or not, include those on the perfect crystal, and the semilocal search for the defect's structures."]}}